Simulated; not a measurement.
{"formula": "Sr2GeO4", "space_group": "Fddd", "property": "point defect", "of": {"defect": "interstitial H"}, "method": {"name": "DD-RSH-CAM supercell at one k-point, with the atoms held where r²SCAN left them after a search in PBEsol, and corrected for its size", "program": "VASP 6.6.1, with our DFT code for the band gap and the permittivities, and pydefect 0.10.1 for the correction", "known_error": "Hydrogen's levels were 0.13 eV from measured ones on average in eight semiconductors, though in wide gaps it came out deep where a shallow state is also seen."}, "notes": ["Charges from +1 to −1 were calculated, in a supercell of 56 atoms whose images lie 10.5 Å apart. There, at one mean-value k-point, away from Γ, VASP relaxed ten defect structures with PBEsol, and then, with r²SCAN, the best at each charge that the defect held. A relaxation stops, often at its first step in the second functional, once it is predicted to gain under 4 meV more in the first or 8 meV in the second, and that gain is counted. One that runs out of steps may have up to 50 meV left. The size correction (after Kumagai and Oba) uses a static permittivity of 7.5 to 9.4 by axis.", "VASP then ran DD-RSH-CAM on four of the defect's structures and on the perfect cell, with the atoms held. Those are the states that were stable in r²SCAN or might become so, and the hybrid hasn't tested any other charge. The valence-band top is the perfect cell's highest level, moved by r²SCAN's step from its k-point to the true top, and the gap of 7.3 eV is DD-RSH-CAM's by our DFT code. DD-RSH-CAM's share of exact exchange falls from 100% at short range to 33% at long range, which is the inverse of the crystal's electronic permittivity, and is half way between at 0.3 Å.", "Only its likeliest places were calculated, so a lower one may have been missed. Only the nearest neighbours are listed, so longer bonds may be left out.", "In our tests on nine oxides of Zn, Cd or main-group metals, DD-RSH-CAM's gap was always wider than the measured one, by 0.7 eV on average. So this gap may be too wide, and levels may lie nearer one edge or both than is given.", "The remaining notes are on the crystal's structure and ground state.", "The gap in r²SCAN is typically 20 to 30% too narrow, by our tests."], "caution": "Some of these results are doubtful; see the notes after them.", "structure": {"origin_choice": 2, "cell": {"a": 6.574, "b": 10.463, "c": 13.05}, "sites": [["Sr", "16f", 0.125, 0.439, 0.125], ["Ge", "8a", 0.125, 0.125, 0.125], ["O", "32h", 0.0327, 0.2689, 0.4441]], "relaxed_in": "r²SCAN", "starting_structure": "a calculated one from the Alexandria database"}, "values": {"host_band_gap_eV": 7.31, "stable_charges": [1, -1], "transition_levels": [{"charges": "+1/-1", "above_valence_band_eV": 5.69, "below_conduction_band_eV": 1.62}]}, "ground_state": {"method": "r²SCAN", "program": "our DFT code", "energy_above_hull_meV_per_atom": 22, "magnetic_order": "none"}, "notes_on_the_results": {"notes": ["As the Fermi level rises through the gap, the defect's charge goes from +1 to −1. (+1/−1) lies 5.69 eV above the valence-band top and 1.62 eV below the conduction-band bottom. It takes more than one electron at once (negative U), and there the charge 0 lies 0.84 eV higher.", "Counting from the valence-band top, the study from r²SCAN's energies, in HSE06's gap of 5.2 eV, has (+1/−1) at 3.98 eV. That puts (+1/−1) 1.25 eV below HSE06's conduction-band bottom.", "At a charge of +1, it has 1 O at 1.06 Å. At a charge of −1, it has 1 Ge at 1.79 Å and 2 Sr at 2.37 to 2.51 Å.", "At a charge of −1, DD-RSH-CAM leaves a force of 0.8 eV/Å, net of any in the perfect cell, on an atom, so that state might gain up to some tenths of an eV by relaxing.", "The remaining notes are on the crystal's structure and ground state.", "The crystal lies 22 meV per atom above another structure of this formula, one from the Materials Project in space group Pna2_1."]}, "run_times": {"this_property": ["Our DFT code, r²SCAN DFPT permittivity and Born charges with their ground state (14 atoms, 45 k-points, further k-points of its own for the field's response): 12 s on 16 vCPUs (AMD EPYC).", "Our DFT code, RPA@r²SCAN dielectric matrix at one q-point with its ground state (14 atoms, 3 k-points, 936 empty bands, 150 eV screening cutoff): 23 s on 16 vCPUs (AMD EPYC).", "Our DFT code, DD-RSH-CAM single point (14 atoms, 3×3×3 k-mesh): 24 s on 16 vCPUs (AMD EPYC).", "Our DFT code, DD-RSH-CAM's screened stand-in single point with band energies (14 atoms, 3×3×3 k-mesh, bands at 2 k-points): 45 s on 16 vCPUs (AMD EPYC).", "Our DFT code, r²SCAN single point (14 atoms, 45 k-points): 10 s on 4 vCPUs (AMD EPYC).", "Our DFT code, HSE06 single point with band energies (14 atoms, 3×3×3 k-mesh, bands at 2 k-points): 27 s on 16 vCPUs (AMD EPYC).", "Our DFT code, r²SCAN single point with band energies (14 atoms, 5×5×5 k-mesh, bands at 4 k-points): 11 s on 4 vCPUs (AMD EPYC).", "Our DFT code, r²SCAN DFPT Γ-point phonons, permittivity and Born charges with their ground state (14 atoms, 45 k-points, further k-points of its own for the field's response): 28 s on 16 vCPUs (AMD EPYC).", "pydefect, finite-size charge corrections, 15 runs: 2 to 3 s each on 4 vCPUs, summing to 38 s.", "Its runs, timed or not, include those on the perfect crystal, and the semilocal search for the defect's structures."]}}